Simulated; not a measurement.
{"formula": "BaCaGaGeN", "space_group": "P2_1/m", "property": "electronic permittivity and Born charges", "method": {"name": "HSE06 perturbation theory, with the ions held, on the structure from r²SCAN", "program": "dft", "known_error": "In our tests of HSE06 on 19 crystals without moments, the electronic permittivity was typically 2% from the measured one, and at worst 35% too low."}, "notes": ["HSE06, or a U, can also open a gap in a crystal that is really a metal, and an insulator's response then doesn't apply to it.", "The structure's stability wasn't tested in HSE06."], "caution": "Some of these results are doubtful; see the notes after them.", "structure": {"cell": {"a": 6.963, "b": 4.037, "c": 8.703, "beta": 108.2}, "sites": [["Ba", "2e", 0.2128, 0.25, 0.4625], ["Ca", "2e", 0.1743, 0.25, 0.8783], ["Ga", "2e", 0.5385, 0.25, 0.2136], ["Ge", "2e", 0.6725, 0.25, 0.8224], ["N", "2e", 0.8237, 0.25, 0.3041]], "relaxed_in": "r²SCAN", "starting_structure": "a calculated one from the Open Quantum Materials Database"}, "values": {"electronic_permittivity": null, "refractive_index": null, "principal_refractive_indices": null, "birefringence": null, "reflectance_below_the_gap": null, "electronic_polarisability_Å3_per_formula_unit": null, "electronic_permittivity_tensor": null, "born_charges_e": null}, "ground_state": {"method": "r²SCAN", "program": "dft", "energy_above_hull_meV_per_atom": 61, "magnetic_order": "none"}, "notes_on_the_results": {"notes": ["The numbers that follow are only as calculated, and are too unsure to count as results. The response to a field didn't converge with the k-points of our usual mesh, and no finer one was run.", "Electronic permittivity ε∞, with the ions held: 13.53 along b, and from 8.69 to 9.47 in the plane of a and c, with a mean of 10.56. Well below the gap and above the vibrations, the mean gives a refractive index of 3.250, and the birefringence is 0.731.", "Born charges in e, as means over directions: Ba +3.00 (principal values +2.41, +2.81 and +3.77), Ca +2.16 (principal values +1.84, +2.19 and +2.44), Ga +1.96 (principal values +0.86, +1.49 and +3.52), Ge −3.13 (principal values −4.57, −2.83 and −1.98), N −3.98 (principal values −5.13, −3.54 and −3.26).", "The crystal has no gap in r²SCAN, and a separate run found one of 0.29 eV in HSE06.", "Where the gap without exact exchange is narrow or closed, as it is here, HSE06's electronic permittivity can be far off.", "The remaining notes are on the crystal's structure and ground state.", "The ground state's bands, in r²SCAN, touch or overlap only slightly, and that functional can close a real gap."]}, "run_times": {"this_property": ["HSE06 single point (10 atoms, 36 k-points): 20 s on 16 vCPUs (Intel Xeon).", "HSE06 DFPT permittivity and Born charges with their ground state (10 atoms, 36 k-points): 14 min on 16 vCPUs (AMD EPYC).", "Together these used 3.8 vCPU-hours."]}}